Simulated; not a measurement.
{"formula": "Ba3ScIrO6", "space_group": "R-3c", "property": "refractive index and optical absorption", "method": {"name": "r²SCAN by independent particles, moved to HSE06's gap, without excitons, local fields, phonons or spin–orbit coupling", "program": "dft", "known_error": "In our tests on 54 crystals with direct gaps over 1.2 eV, it missed the refractive index measured below the gap by 3% on average, while Abbe numbers were about a quarter too high, and absorption near the edge was often only half the measured."}, "notes": ["If p, d or f levels of Ir form a band edge, spin–orbit coupling mixes them, which can brighten a weak or forbidden transition, though not one that parity forbids, and can shrink the spread between polarisations.", "If this gap lies between the filled and the empty d levels of Ir, excitations within that shell can absorb light far below it.", "The onsets share the error of HSE06's gap. We have no test on such crystals, and in our tests on nine compounds of Pd, Pt or Ir without moments, none an oxide, fluoride or chloride, HSE06 missed the measured gap by 0.3 eV on average, either way.", "The remaining notes are on the crystal's structure and ground state.", "In our tests on compounds of Rh, Ir, Pd, Pt or Au with oxygen or a halogen, the gap in r²SCAN was typically 30 to 50% narrower than HSE06's, which may itself be too wide.", "With spin–orbit coupling a gap in r²SCAN is usually too narrow, so it needn't be nearer the real one than the gap without."], "caution": "Some of these results are doubtful; see the notes after them.", "values": {"refractive_index_at_long_wavelengths": 2.16, "electronic_permittivity": 4.66, "refractive_index_at_589_nm": 2.23, "refractive_index_at_589_nm_by_polarisation": {"across c": 2.17, "along c": 2.34}, "birefringence_at_long_wavelengths": 0.138, "birefringence_at_589_nm": 0.169, "abbe_number": 22, "onset_of_direct_absorption_at_1_per_μm_eV": 3.55, "onset_above_band_gap_eV": 0.0, "onset_of_direct_absorption_at_10_per_μm_eV": 3.78, "direct_absorption_at_589_nm_per_μm": 0, "efficiency_of_an_ideal_solar_cell_0.5_μm_thick_by_direct_absorption_percent": 1.0}, "structure": {"cell": {"a": 10.187, "c": 11.353}, "sites": [["Ba", "18e", 0.3679, 0, 0.25], ["Sc", "6a", 0, 0, 0.25], ["Ir", "6b", 0, 0, 0], ["O", "36f", 0.0181, 0.1633, 0.3789]], "relaxed_in": "r²SCAN", "starting_structure": "a guess, made by putting other elements into another crystal's structure, and relaxing or resizing it with learned potentials"}, "ground_state": {"method": "r²SCAN", "program": "dft", "energy_above_hull_meV_per_atom": 0, "magnetic_order": "none"}, "notes_on_the_results": {"notes": ["Every transition is moved up by 1.03 eV, which makes the least direct gap 3.55 eV, as in HSE06. That is also its band gap.", "The transition across r²SCAN's least direct gap, at Γ, is weak: its Kane energy 2|p|²/m is 0.56 eV, as a mean over polarisations (0.00 across c and 1.7 along c). The first transition at that point whose mean Kane energy is 1 eV or more lies 2.70 eV higher.", "Some polarisation reaches 1 per μm at 3.55 eV, and at 3.73 eV all of them do, a spread of 0.18 eV. By axis, it is first reached at 3.73 eV across c and 3.55 eV along c.", "Up to 11 eV, the mean ε₂, smoothed, has 5 peaks, of which the lowest in energy and the most prominent are 2.3 at 4.0 eV, 7.2 at 6.7 eV, 7.4 at 8.2 eV and 5.5 at 9.1 eV.", "Spin–orbit coupling, which is left out, narrows the least direct gap by 0.11 eV, and may move the onsets by as much."]}, "run_times": {"this_property": ["HSE06 single point with band energies (22 atoms, 32 k-points, bands at 1 k-point): 52 s on 16 vCPUs (AMD EPYC).", "r²SCAN single point with independent-particle optics, 2 runs (22 atoms, 54 k-points): 29 s (1 k-point for the optics, 86 empty bands) and 19 min (121 empty bands) on 4 vCPUs (AMD EPYC).", "Together these used 91 vCPU-minutes."]}}